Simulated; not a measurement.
{"formula": "C8H5CuN7O2", "space_group": "P-1", "property": "orbital make-up of the electronic states", "method": {"name": "r²SCAN+rVV10, with Löwdin's projections of the states", "program": "our DFT code", "known_error": "In our tests on 61 crystals, our DFT code and VASP agreed within 0.05 eV on a centre and 1 point on a share nine times in ten, but another choice of orbitals often changes a share by 10 to 60% of itself, and typically moves a centre by 0.1 eV, or by 0.3 for an early metal's d and 0.7 for a metal's p."}, "notes": ["Our DFT code projects the states on free atoms' orbitals, made orthogonal by Löwdin's method, and our own script averages over energy, so counts and shares are approximate.", "A shell's centre is the mean energy of the middle 80% of its filled states, over all its element's atoms, and its marks are the means around their 10% and 90% points. Its count includes its share of the bonds, so a formally empty shell has one too.", "Energies are from the valence-band top, and states are counted down to −12 eV. A shell may have gaps between its marks, so its centre is a mean and needn't be a level. Weight in a distant band can pull a mark far out, and the centre too.", "The shares of the highest filled and the lowest empty state are means over any states that are degenerate with them. Those within 0.3 eV can differ, since a flatter band nearby can outweigh that state.", "The rest of the states lies in shells that aren't named, such as most elements' outer s, or in no orbital, as between the atoms. Most metals' empty p shells aren't projected on, so their neighbours' counts and shares take in part of that weight.", "The remaining notes are on the crystal's structure and ground state.", "r²SCAN makes azides too stable beside N₂. So an azide can seem stable though the real one would release energy by giving off N₂.", "Without a U, the gap in r²SCAN+rVV10 of a compound with moments on an open d shell can be several times too narrow.", "r²SCAN+rVV10 can choose the wrong magnetic order, or give one to a crystal that really has none."], "caution": "Some of these results are doubtful; see the notes after them.", "structure": {"cell": {"a": 6.755, "b": 7.677, "c": 11.255, "alpha": 97.15, "beta": 106.22, "gamma": 113.14}, "sites": [["Cu", "1a", 0, 0, 0], ["Cu", "1d", 0.5, 0, 0], ["C", "2i", 0.0005, 0.1591, 0.3705], ["C", "2i", 0.0098, 0.3203, 0.5716], ["C", "2i", 0.1101, 0.7838, 0.5561], ["C", "2i", 0.1209, 0.9321, 0.7707], ["C", "2i", 0.2311, 0.1999, 0.428], ["C", "2i", 0.2421, 0.3661, 0.6257], ["C", "2i", 0.3001, 0.5416, 0.8456], ["C", "2i", 0.3536, 0.3039, 0.5556], ["O", "2i", 0.0209, 0.9988, 0.829], ["O", "2i", 0.3127, 0.9302, 0.8197], ["N", "2i", 0.2164, 0.88, 0.0418], ["N", "2i", 0.2377, 0.8215, 0.1369], ["N", "2i", 0.2568, 0.7641, 0.2265], ["N", "2i", 0.3337, 0.3125, 0.0888], ["N", "2i", 0.3706, 0.4855, 0.7535], ["N", "2i", 0.3963, 0.4191, 0.2025], ["N", "2i", 0.4825, 0.6682, 0.9446], ["H", "2i", 0.0752, 0.6316, 0.3728], ["H", "2i", 0.1224, 0.4901, 0.8377], ["H", "2i", 0.29, 0.8183, 0.6011], ["H", "2i", 0.3132, 0.1512, 0.3704], ["H", "2i", 0.4672, 0.6617, 0.3986]], "relaxed_in": "r²SCAN+rVV10", "starting_structure": "a measured one from the Crystallography Open Database"}, "values": {"filled_shells": {"Cu 3d": {"electrons_per_atom": 9.3, "centre_eV": -2.09, "lower_mark_eV": -4.4, "upper_mark_eV": -0.5}, "C 2p": {"electrons_per_atom": 2.6, "centre_eV": -5.44, "lower_mark_eV": -9.8, "upper_mark_eV": -1.6}, "O 2p": {"electrons_per_atom": 4.7, "centre_eV": -4.19, "lower_mark_eV": -8.3, "upper_mark_eV": -1.4}, "N 2p": {"electrons_per_atom": 3.0, "centre_eV": -5.01, "lower_mark_eV": -8.8, "upper_mark_eV": -1.2}, "H 1s": {"electrons_per_atom": 0.7, "centre_eV": -6.65, "lower_mark_eV": -10.2, "upper_mark_eV": -3.7}}, "shares_within_0.3_eV_of_the_valence_band_top_percent": {"Cu 3d": 41, "N 2p": 37, "O 2p": 13, "C 2p": 3, "the rest": 7}, "shares_within_0.3_eV_of_the_conduction_band_bottom_percent": {"Cu 3d": 54, "N 2p": 24, "O 2p": 13, "C 2p": 3, "the rest": 6}, "shares_of_the_highest_filled_state_percent": {"Cu 3d": 62, "N 2p": 21, "O 2p": 5, "C 2p": 2, "the rest": 10}, "shares_of_the_lowest_empty_state_percent": {"Cu 3d": 57, "N 2p": 15, "O 2p": 13, "C 2p": 6, "the rest": 9}, "other_spins_edge_below_the_valence_band_top_eV": 0.0, "other_spins_edge_above_the_conduction_band_bottom_eV": 0.94, "top_and_bottom_have_opposite_spins": false}, "ground_state": {"method": "r²SCAN+rVV10", "program": "our DFT code", "energy_above_hull_meV_per_atom": 350, "magnetic_order": "ferromagnetic", "kind_of_order_is_decided_in_this_method": false}, "notes_on_the_results": {"notes": ["What a shell has below the lowest energy that is counted, as in the 2s bands of N, O and F, is left out, so its count can be short. That limit may run through a band here, so the marks and centres of H 1s may depend on it.", "The remaining notes are on the crystal's structure and ground state.", "Its volume ends 6% smaller than in the measured structure from which it began. The calculation leaves out thermal and zero-point expansion.", "The magnetic order is undecided, since the lowest states are too close to rank with confidence."]}, "run_times": {"this_property": ["Our DFT code, r²SCAN+rVV10 single point with density of states (46 atoms, 48 k-points, 486-point k-mesh for the density of states, spin-polarised): 13 min on 16 vCPUs (AMD EPYC)."]}}